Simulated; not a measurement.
{"formula": "Y6IrGe2", "space_group": "P-62m", "property": "magnetic ordering temperature, exchange couplings and magnons", "method": {"name": "r²SCAN linear response, with a classical Monte Carlo", "program": "The DFT code and UppASD 6.0.2"}, "notes": ["The spins are turned slightly, with all the electrons free to relax, and the energy is mapped on E = −Σ J e·e over pairs of unit vectors, so a positive J favours parallel spins.", "The Curie–Weiss temperature is much rougher than an ordering temperature, and can have the wrong sign where couplings compete.", "A coupling's neighbours are the number of such pairs that an atom of its first site has, on average.", "An element's sites are numbered as they come in the structure.", "The values leave out spin–orbit coupling.", "The remaining notes are on the crystal's structure and ground state.", "r²SCAN can give a metal moments that are too large, or that the real one lacks, and can choose the wrong order."], "caution": "Some of these results are doubtful; see the notes after them.", "structure": {"cell": {"a": 7.855, "c": 4.281}, "sites": [["Y", "3f", 0.4039, 0, 0], ["Y", "3g", 0.7476, 0, 0.5], ["Ir", "1a", 0, 0, 0], ["Ge", "2d", "1/3", "2/3", 0.5]], "relaxed_in": "r²SCAN", "starting_structure": "a calculated one from the Open Quantum Materials Database"}, "values": {"curie_temperature_K": 111, "mean_field_temperature_K": 156, "curie_weiss_temperature_K": 156, "model_keeps_the_order": true, "magnon_bandwidth_meV": 254, "mean_spins_with_what_they_induce_μB": {"Y1": 0.52}, "chief_couplings": [{"pair": "Y1–Y1", "distance_Å": 4.14, "neighbours": 4, "J_meV": 4.72}, {"pair": "Y1–Y1", "distance_Å": 4.28, "neighbours": 2, "J_meV": 7.3}, {"pair": "Y1–Y1", "distance_Å": 5.5, "neighbours": 2, "J_meV": -4.46}, {"pair": "Y1–Y1", "distance_Å": 5.95, "neighbours": 8, "J_meV": 1.24}, {"pair": "Y1–Y1", "distance_Å": 6.97, "neighbours": 4, "J_meV": -0.62}, {"pair": "Y1–Y1", "distance_Å": 7.86, "neighbours": 2, "J_meV": -2.06}, {"pair": "Y1–Y1", "distance_Å": 7.86, "neighbours": 4, "J_meV": -0.15}, {"pair": "Y1–Y1", "distance_Å": 8.11, "neighbours": 2, "J_meV": 0.73}]}, "ground_state": {"method": "r²SCAN", "program": "dft", "energy_above_hull_meV_per_atom": 62, "magnetic_order": "ferromagnetic"}, "notes_on_the_results": {"notes": ["No d or f shell in it has a moment of over 0.25 μB, so the model takes the atoms with the largest moments for its spins. Such moments needn't act as rigid spins, so its temperatures may be far off.", "In this calculation it is a metal. The moment on Y2 (0.20 μB) counts as induced, and not as a spin. Induced moments are by Hirshfeld's partitioning.", "All of one atom's couplings add up to: Y1 +40.4 meV. The model fades them out between 12 and 24 Å, and each sum is of the faded ones, though the chief couplings are given whole. Couplings that aren't listed change these sums markedly.", "In the model this order is stable against every small turn, so no spiral, canting or other order lies lower.", "Moments this small change their size as they turn, which the model leaves out, so the temperatures may be wrong by a factor of two or more. Couplings that oppose this order cancel 33% of those that favour it. The Monte Carlo's figure is sensitive to errors in that share.", "The magnons are from linear spin-wave theory without anisotropy, and the stiffness D of ħω = Dq² is 969 meV Å², the geometric mean of three principal values that run from 790 to 1500. That is an exchange stiffness A of 2.6 pJ/m. But the long waves depend too much on distant couplings for that to be given as a value. The higher magnons would be broadened by the electrons' spin flips. The model holds these small moments at a fixed size, so its magnons may be far off.", "The response is on a k-mesh of 588 points, with a smearing of 0.1 eV.", "A metal's distant couplings converge slowly. In our test on 142 metals of up to 16 atoms, by the force theorem, a k-mesh 1.5 times as fine, with the couplings faded out by 36 Å, changed the mean-field temperature by a median 1%. It changed those stiffnesses and magnon speeds that we would give as values by a median 3%, and one in ten by over 14%, and it reversed the order's stability against small turns in 9 of the metals."]}, "run_times": {"this_property": ["r²SCAN single point (9 atoms, 112 k-points, spin-polarised, light settings): 19 s on 4 vCPUs (Intel Xeon).", "r²SCAN single point with exchange couplings (9 atoms, 588 k-points, spin-polarised): 6.0 min on 60 vCPUs (Intel Xeon).", "UppASD, classical Heisenberg Monte Carlo temperature scan with the model's ground state and spin waves (3 spins and 1,131 couplings per cell, supercells of some thousands of spins): 6.0 min on 2 vCPUs (AMD EPYC).", "Together these used 6.2 vCPU-hours."]}}